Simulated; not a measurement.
{"series": "CH3CHI* → CH2CHI* + H*, on the clean faces of conductors", "what_changes": "the face", "about": "These values are gathered from the members' own records, and the series may have further members that aren't given here. A pair of members is compared in the methods that have both. The methods disagree on it if two put it in opposite orders, each by more than any stated margin, and it's otherwise too close to tell if one is within that margin. Signs are counted likewise. A percentage is null where the mean size is within the margin. Agreement between methods doesn't show that they're right.", "quantities": [{"quantity": "the reaction's energy, in eV", "methods_and_checks": ["Plane-wave PAW DFT. rev-vdW-DF2 made the structures and vibrations, from starts that learned potentials proposed, and r²SCAN+rVV10, optB88-vdW and RPBE are single points on those structures. optB88-vdW is close kin to rev-vdW-DF2, so their agreement shows little, and RPBE has no dispersion, so it binds large fragments too weakly. A star marks what is adsorbed. Each fragment is alone in its cell on a clean face, where a film that grows is crowded and rough. Energies are electronic, with no zero-point energy unless they say so. Against 9 binding energies of H, O and small molecules on Ru, Rh and Ir, derived from measurements, the mean absolute error was 0.33 eV (29% of the mean size) in rev-vdW-DF2, 0.49 (43%) in r²SCAN+rVV10, 0.33 (29%) in optB88-vdW and 0.29 (25%) in RPBE. In rev-vdW-DF2, all of them were too strong. RPBE's error is mostly that of NH₃ and two alkanes, which it binds too weakly or not at all. In rev-vdW-DF2, 7 differences between them of over 0.2 eV (0.61 on average) were 25% off, and 100% had the right sign. So rev-vdW-DF2 missed our pass mark (0.2 eV and 25%, with differences under 50% off and 85% right in sign). Trends between faces are barely tested. No measured case had a halogen, a precursor or a large ligand, or was on Mo or a compound."], "members": [{"member": "Cu(111)", "rev-vdW-DF2": 0.65, "r²SCAN+rVV10": 0.7, "optB88-vdW": 0.63, "RPBE": 0.54}, {"member": "Pt(111)", "rev-vdW-DF2": -0.01, "r²SCAN+rVV10": -0.13, "optB88-vdW": 0.1, "RPBE": 0.21}], "agreement": {"margin": 0.05, "all methods but RPBE": {"on_each_member's_sign": {"agree": 1, "disagree": 1}, "on_each_pair's_order": {"agree": 1, "disagree": 0}}, "all methods": {"on_each_member's_sign": {"agree": 1, "disagree": 1}, "on_each_pair's_order": {"agree": 1, "disagree": 0}}, "r²SCAN+rVV10 against rev-vdW-DF2": {"on_each_member's_sign": {"agree": 1, "disagree": 0, "too_close_to_tell": 1}, "on_each_pair's_order": {"agree": 1, "disagree": 0}, "mean_difference": -0.035, "mean_absolute_difference_as_percent_of_the_mean_size": 25.8, "mean_absolute_difference_in_changes_between_members_as_percent_of_their_mean_size": 25.8}, "optB88-vdW against rev-vdW-DF2": {"on_each_member's_sign": {"agree": 1, "disagree": 0, "too_close_to_tell": 1}, "on_each_pair's_order": {"agree": 1, "disagree": 0}, "mean_difference": 0.045, "mean_absolute_difference_as_percent_of_the_mean_size": 19.7, "mean_absolute_difference_in_changes_between_members_as_percent_of_their_mean_size": 19.7}, "RPBE against rev-vdW-DF2": {"on_each_member's_sign": {"agree": 1, "disagree": 0, "too_close_to_tell": 1}, "on_each_pair's_order": {"agree": 1, "disagree": 0}, "mean_difference": 0.055, "mean_absolute_difference_as_percent_of_the_mean_size": 50.0, "mean_absolute_difference_in_changes_between_members_as_percent_of_their_mean_size": 50.0}}}, {"quantity": "the barrier, as the rise from the reactants to the highest of them, the top and the products, in eV", "methods_and_checks": ["Plane-wave PAW DFT. rev-vdW-DF2 made the structures and vibrations, from starts that learned potentials proposed, and r²SCAN+rVV10, optB88-vdW and RPBE are single points on those structures. optB88-vdW is close kin to rev-vdW-DF2, so their agreement shows little, and RPBE has no dispersion, so it binds large fragments too weakly. A star marks what is adsorbed. Each fragment is alone in its cell on a clean face, where a film that grows is crowded and rough. Energies are electronic, with no zero-point energy unless they say so. Against 15 barriers of small molecules on Ru, Rh, Ir and NiAl, derived from measurements (three are those of functionals that match molecular beams, one of them RPBE), the mean absolute error was 0.41 eV (46% of the mean size) in rev-vdW-DF2, 0.50 (55%) in r²SCAN+rVV10, 0.35 (39%) in optB88-vdW and 0.16 (18%) in RPBE. On average rev-vdW-DF2 put the 7 from the gas 0.56 eV (77%) too low, the 5 splittings on the surface 0.29 eV (31%) too low and the 3 recombinations 0.28 eV (22%) too high. In rev-vdW-DF2, 29 differences between them of over 0.2 eV (0.87 on average) were 58% off, and 86% had the right sign. So rev-vdW-DF2 missed our pass mark (0.2 eV and 25%, with differences under 50% off and 85% right in sign). RPBE met it. Trends between faces are barely tested. No measured case had a halogen, a precursor or a large ligand, or was on Mo or a silicide."], "members": [{"member": "Cu(111)", "note": "On the lowest proposed path DFT couldn't converge this step's saddle, so the barrier is only an estimate, which may be too high or too low. Further bonds part past its top.", "rev-vdW-DF2": 1.38, "r²SCAN+rVV10": 1.36, "optB88-vdW": 1.47, "RPBE": 1.56}, {"member": "Pt(111)", "rev-vdW-DF2": 0.95, "r²SCAN+rVV10": 0.94, "optB88-vdW": 1.02, "RPBE": 1.07}, {"member": "Ru(0001)", "note": "Further bonds part past its top.", "rev-vdW-DF2": 0.02, "r²SCAN+rVV10": 0.05, "optB88-vdW": 0.0, "RPBE": 0.0}], "agreement": {"margin": 0.05, "all methods but RPBE": {"on_each_member's_sign": {"agree": 2, "disagree": 0, "too_close_to_tell": 1}, "on_each_pair's_order": {"agree": 3, "disagree": 0}}, "all methods": {"on_each_member's_sign": {"agree": 2, "disagree": 0, "too_close_to_tell": 1}, "on_each_pair's_order": {"agree": 3, "disagree": 0}}, "r²SCAN+rVV10 against rev-vdW-DF2": {"on_each_member's_sign": {"agree": 2, "disagree": 0, "too_close_to_tell": 1}, "on_each_pair's_order": {"agree": 3, "disagree": 0}, "mean_difference": 0.0, "mean_absolute_difference_as_percent_of_the_mean_size": 2.6, "mean_absolute_difference_in_changes_between_members_as_percent_of_their_mean_size": 3.7}, "optB88-vdW against rev-vdW-DF2": {"on_each_member's_sign": {"agree": 2, "disagree": 0, "too_close_to_tell": 1}, "on_each_pair's_order": {"agree": 3, "disagree": 0}, "mean_difference": 0.0467, "mean_absolute_difference_as_percent_of_the_mean_size": 7.7, "mean_absolute_difference_in_changes_between_members_as_percent_of_their_mean_size": 8.1}, "RPBE against rev-vdW-DF2": {"on_each_member's_sign": {"agree": 2, "disagree": 0, "too_close_to_tell": 1}, "on_each_pair's_order": {"agree": 3, "disagree": 0}, "mean_difference": 0.0933, "mean_absolute_difference_as_percent_of_the_mean_size": 13.6, "mean_absolute_difference_in_changes_between_members_as_percent_of_their_mean_size": 14.7}}}]}